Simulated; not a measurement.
{"formula": "Ca4PtO6", "space_group": "R-3c", "property": "large polarons", "method": {"name": "r²SCAN, by Fröhlich's model and Feynman's solution of it, from the band masses, the Born charges and the vibrations at Γ", "program": "dft", "known_error": "In our tests on six simple semiconductors and halides, the electrons' coupling lay within 20% of the value that follows from measurements in five (listed by Devreese, arXiv:cond-mat/0004497) and was half of it in CuCl (whose measured phonon we took from memory), and holes, edges of d or f bands and compounds of Pb, Bi or Po weren't tested."}, "notes": ["Spin–orbit coupling is left out. Where an edge is made of the levels of Pt, other than s levels, it can change that carrier's mass severalfold, and the other values change with the mass.", "Masses are in electron masses, at the polar phonons' energy from each band edge, and α is the Fröhlich coupling. The model leaves out short-range forces, which can trap a carrier whatever its α.", "Here k is in the reciprocal vectors of the cell that is given.", "The remaining notes are on the crystal's structure and ground state.", "In our tests on compounds of Rh, Ir, Pd, Pt or Au with oxygen or a halogen, the gap in r²SCAN was typically 30 to 50% narrower than HSE06's, which may itself be too wide."], "structure": {"cell": {"a": 9.317, "c": 11.209}, "sites": [["Ca", "6a", 0, 0, 0.25], ["Ca", "18e", 0.3635, 0, 0.25], ["Pt", "6b", 0, 0, 0], ["O", "36f", 0.0334, 0.1923, 0.3951]], "relaxed_in": "r²SCAN", "starting_structure": "a measured one from the Crystallography Open Database"}, "values": {"electron_frohlich_coupling": 4.45, "electron_polaron_binding_meV": 264, "electron_polaron_mass_m_e": null, "hole_frohlich_coupling": null, "hole_polaron_binding_meV": null, "hole_polaron_mass_m_e": null, "mean_longitudinal_polar_phonon_meV": 55}, "ground_state": {"method": "r²SCAN", "program": "dft", "energy_above_hull_meV_per_atom": 5, "magnetic_order": "none"}, "notes_on_the_results": {"notes": ["ε∞ is 4.33 and ε₀ is 15.1, and 1/ε∞ − 1/ε₀, as a mean over directions, is 0.165. The longitudinal polar modes that screen most lie between 24 and 80 meV. One mean stands for them only roughly.", "Electrons, at Γ: the conductivity mass is 3.1, and α uses ⟨√m⟩² = 2.9, over 2 bands. Summed over the polar modes, α is 4.45, and with a mean phonon of 56 meV the length √(ħ/2mω) is 4.9 Å. The polaron is bound by 264 meV, and its mass is 12. With the band's anisotropy, the coupling adds to the polaron's mass, to first order, as α = 5.33 would in a round band. The bands' mixing, which is left out, would make the polaron heavier. By direction and band, the masses run from about 1.4 to 12 or more, so one mass stands for them only roughly. So heavy a carrier, with so short a length, may really be a small polaron, which this model doesn't describe. The band is no ellipsoid, and by a rough estimate its warping could change the polaron's mass by over a fifth. So the polaron's mass counts as no value.", "Holes, at the zone-boundary point k = (0.5, 0.5, 0): the conductivity mass is 4.4, and α uses ⟨√m⟩² = 4.1. Summed over the polar modes, α is 5.35, and with a mean phonon of 55 meV the length √(ħ/2mω) is 4.1 Å. The polaron is bound by 322 meV, and its mass is 30. With the band's anisotropy, the coupling adds to the polaron's mass, to first order, as α = 6.76 would in a round band. By direction and band, the masses run from about 2.5 to 11 or more, so one mass stands for them only roughly. The polaron's mass is unsure, since at so strong a coupling it rises steeply with any error in α, and the carrier may trap itself. None of these numbers for the holes counts as a value, since in r²SCAN another valley at Γ, or a flat stretch of the band, lies within 0.05 eV of their edge, and the model leaves that out.", "Each band within 0.12 eV of an edge is calculated out to 0.4 Å⁻¹ from it, and interpolated smoothly between the calculated directions. The conductivity mass is from the carriers' mean squared speed in those bands, by Boltzmann's weights. Their kT is set to two fifths of the phonons' energy, so that a parabolic band's current would be carried at that energy.", "For the coupling and the range of masses, a band is taken as a parabola in each direction, which understates α and the polaron's mass where it flattens further out. Where it doesn't reach the phonons' energy, the parabola is fitted where it comes nearest to that, and is rough. In the coupling, a split-off band counts by its Boltzmann factor at 300 K, or is left out if it's over 0.04 eV away and flat in some direction. A polaron's mass is the conductivity mass times the factor that Feynman's whole solution gives for the ellipsoid that best fits its band."]}, "run_times": {"this_property": ["r²SCAN DFPT Γ-point phonons, permittivity and Born charges with their ground state (22 atoms, 54 k-points, 54-point k-mesh for the density and further k-points of its own for the field's response): 52 s on 16 vCPUs (AMD EPYC).", "r²SCAN single point with band energies, 2 runs (22 atoms, 32 k-points): 13 s (bands at 56 k-points) and 14 s (bands at 105 k-points) on 16 vCPUs (AMD EPYC).", "r²SCAN single point with band energies, 2 runs (22 atoms, 32 k-points, bands at 3 k-points): 6 to 10 s each on 4 vCPUs (AMD EPYC).", "Together these used 22 vCPU-minutes."]}}